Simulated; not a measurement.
{"formula": "PdP2S6", "space_group": "C2", "property": "effective masses", "method": {"name": "r²SCAN+rVV10 without spin–orbit coupling or phonons, as the bare bands' conductivity masses, averaged over each edge's carriers at 300 K", "program": "The DFT code and BoltzTraP2 26.3.1"}, "notes": ["The layers lie in the ab plane.", "A carrier's mass is the harmonic mean over directions.", "The distance to the next band is the least at one k-point, among the states within 0.1 eV of the edge.", "Coordinates of k are in the reciprocal axes of the conventional cell."], "caution": "Some of these results are doubtful; see the notes after them.", "structure": {"cell": {"a": 5.796, "b": 10.041, "c": 6.71, "beta": 106.09}, "sites": [["Pd", "2a", 0, 0, 0], ["P", "4c", 0.0541, 0.6668, 0.1678], ["S", "4c", 0.2357, 0.8402, 0.2465], ["S", "4c", 0.2389, 0.1591, 0.244], ["S", "4c", 0.2406, 0.0012, 0.7556]], "relaxed_in": "r²SCAN+rVV10", "starting_structure": "a calculated one from the Alexandria database"}, "values": {"electron_mass_mₑ": 0.86, "electron_masses_by_direction_mₑ": {"at 4° from a": 0.55, "along b": 1.1, "at 4° from the normal to the ab plane": 1.4}, "electron_mass_within_layers_mₑ": 0.73, "electron_density_of_states_mass_mₑ": 1.5, "effective_density_of_conduction_states_at_300_K_per_cm3": 4.8e+19, "conduction_bottom_at": "near k = (0.33, 0.01, −0.24)", "distance_to_the_next_conduction_band_eV": 0.31, "hole_mass_mₑ": 1.5, "hole_masses_by_direction_mₑ": {"along b": 1.0, "along a": 1.2, "normal to the ab plane": 6.4}, "hole_mass_within_layers_mₑ": 1.1, "hole_density_of_states_mass_mₑ": 2.9, "effective_density_of_valence_states_at_300_K_per_cm3": 1.3e+20, "valence_top_at": "near k = (0.31, 1, 0.15)", "distance_to_the_next_valence_band_eV": 0.01}, "ground_state": {"method": "r²SCAN+rVV10", "program": "dft", "energy_above_hull_meV_per_atom": 48, "magnetic_order": "none"}, "notes_on_the_results": {"notes": ["The gap of these bands, 0.71 eV, is well under HSE06's with spin–orbit coupling, 1.27, so their edges may be other states than the real ones, or have other shapes.", "The remaining notes are on the crystal's structure and ground state.", "At its size, the gap in r²SCAN+rVV10 is typically 20 to 40% too narrow, by our tests, and can be under half the real one."], "on_the_method": {"known_error": "These bands' gap is far from HSE06's, which our tests don't cover, and a light band's mass can then be off by a factor of two or more."}}, "run_times": {"this_property": ["r²SCAN+rVV10 single point with band energies, 5 runs (9 atoms, 108 k-points): from 7 s (bands at 88 k-points) to 19 s (bands at 320 k-points) on 16 vCPUs (AMD EPYC), summing to 65 s.", "r²SCAN+rVV10 single point with band energies (9 atoms, 108 k-points, bands at 2 k-points): 12 s on 4 vCPUs (AMD EPYC).", "BoltzTraP2, band interpolation and Boltzmann transport (9 atoms, 5 bands, 564 irreducible k-points): 9 s on 4 vCPUs (AMD EPYC).", "Together these used 19 vCPU-minutes."]}}